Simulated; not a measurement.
{"formula": "LaMn4Am3O12", "space_group": "Pm", "property": "relaxed structure and formation energy", "method": {"name": "r²SCAN+U (U = 1.7 eV on Mn)", "program": "dft", "known_error": "On oxides and halides with a U in our tests, it missed measured formation enthalpies by 0.03 eV per atom and volumes by 1% on average."}, "notes": ["DFT took every step of the relaxation. No distortion of lower symmetry was looked for, except any that an order of spins or orbitals brings, so the crystal may be unstable against one.", "The hull is built from a list of measured and predicted phases of these elements, in the same method. Most of those were relaxed by a learned potential and then loosely by DFT, which in a few left the potential's cell as it was.", "The energies of the metals with a U, and of O₂, F₂ and Cl₂, each have a shift that is fitted to measured formation enthalpies.", "The density takes Am's mass number as 243.", "A label such as Mn1 counts that element's sites, in the structure's order.", "Our list of phases has no other structure of this formula, so none was compared.", "Nearly all the compounds of Am from which the hull is built are copies of like elements' compounds, so a missing competing phase is likelier than usual.", "A partly filled 5f shell has several states in r²SCAN, and a calculation can end in one that is up to 0.1 eV per atom above the lowest, with another gap and another ranking of the magnetic orders. In our tests against measurement, r²SCAN bound trivalent americium too weakly, by about 0.8 eV for each Am atom, and tetravalent by 0.4. So it can make americium divalent where it really isn't.", "The moments on americium are the spins alone, without the orbital moment. In trivalent americium, the usual kind, the orbital moment cancels the spin, so americium may really have no moment.", "Americium has no stable isotope, so this crystal is radioactive.", "r²SCAN+U can choose the wrong magnetic order, or give one to a crystal that really has none."], "caution": "Some of these results are doubtful; see the notes after them.", "structure": {"cell": {"a": 5.441, "b": 7.599, "c": 5.837, "beta": 90.32}, "sites": [["La", "1a", 0.002, 0, -0.001], ["Mn", "2c", 0.0127, 0.2511, 0.5591], ["Mn", "2c", 0.5129, 0.2526, 0.0615], ["Am", "1a", 0.5201, 0, 0.4962], ["Am", "1b", 0.0209, 0.5, 0.1249], ["Am", "1b", 0.5059, 0.5, 0.6238], ["O", "1a", 0.1002, 0, 0.58], ["O", "1a", 0.4388, 0, 0.0824], ["O", "1b", 0.6026, 0.5, 0.0326], ["O", "1b", 0.927, 0.5, 0.5362], ["O", "2c", 0.2211, 0.2944, 0.8841], ["O", "2c", 0.3053, 0.2907, 0.3836], ["O", "2c", 0.7196, 0.2096, 0.7339], ["O", "2c", 0.8033, 0.2147, 0.2416]], "relaxed_in": "r²SCAN+U (U = 1.7 eV on Mn)", "before_relaxation": {"source": "a guess, made by putting other elements into another crystal's structure, with its cell estimated from like compounds, by learned potentials and a fit to DFT's volumes", "left_out_as_compressed": true, "compared_with": "the relaxed cell, which is over 3% larger"}}, "values": {"formation_energy_eV_per_atom": -2.784, "energy_above_hull_meV_per_atom": 15, "band_gap_eV": 0.0, "states_at_fermi_level_per_eV_per_atom": 0.05, "unenhanced_sommerfeld_coefficient_mJ_per_K2_per_mol_of_atoms": 0.13, "density_g_per_cm3": 8.81, "volume_Å3_per_atom": 12.07, "magnetic_order": "ferrimagnetic", "kind_of_order_is_decided_in_this_method": true, "net_moment_μB_per_formula_unit": 1.97, "formation_energy_with_spin_orbit_eV_per_atom": -2.81, "band_gap_with_spin_orbit_eV": 0.0, "states_at_fermi_level_with_spin_orbit_per_eV_per_atom": null, "dimensions_of_bonding": 3, "is_polar": true, "nearest_neighbours_Å": {"Mn–O": 1.91, "Am–O": 2.34, "La–O": 2.42}, "neighbours": {"La": "8 O at 2.42 to 2.70 Å [1 more O at 3.11 Å]", "Mn1": "6 O at 1.92 to 2.23 Å [MnO₆ octahedron, uneven bonds, angles 87 to 93°]", "Mn2": "6 O (4 at 1.91 to 1.97 and 2 at 2.22 to 2.25 Å) [MnO₆ octahedron, uneven bonds, angles 87 to 94°]", "Am1, Am2 and Am3": "8 O at 2.34 to 2.70 Å [1 more O at 3.19 to 3.21 Å]", "O1 and O2": "2 Mn at 1.97 Å (151 to 155° apart), 1 Am at 2.34 to 2.45 Å and 1 La at 2.42 to 2.51 Å", "O3 and O4": "2 Mn at 1.95 Å (149 to 151° apart) and 2 Am at 2.34 to 2.46 Å", "O5": "2 Mn at 1.92 and 2.23 Å, 2 Am at 2.37 and 2.68 Å and 1 La at 2.62 Å", "O6": "2 Mn at 1.92 and 2.22 Å and 3 Am (1 at 2.38, 1 at 2.58 and 1 at 2.68 Å)", "O7 and O8": "2 Mn (1 at 1.91 to 1.92 and 1 at 2.19 to 2.25 Å), 2 Am at 2.37 to 2.70 Å and 1 La at 2.42 to 2.70 Å"}, "shortest_distances_of_other_pairs_Å": {"Mn–Am": 3.16, "La–Mn": 3.2, "Mn–Mn": 3.76, "La–Am": 3.87, "Am–Am": 3.87}, "lowest_mixture_of_other_formulas": [{"formula": "Am9O16", "space_group": "P-1", "share_of_atoms": 0.417, "formation_energy_eV_per_atom": -3.286, "structure_is_by_analogy": true}, {"formula": "LaMnO3", "space_group": "Pnma", "share_of_atoms": 0.25, "formation_energy_eV_per_atom": -3.01, "structure_is_from": "the Materials Project"}, {"formula": "Mn3O4", "space_group": "I4_1/amd", "share_of_atoms": 0.233, "formation_energy_eV_per_atom": -2.061}, {"formula": "MnO", "space_group": "Fm-3m", "share_of_atoms": 0.1, "formation_energy_eV_per_atom": -1.97, "structure_is_from": "the Materials Project"}], "energy_above_that_mixture_meV_per_atom": 15}, "notes_on_the_results": {"notes": ["The values with spin–orbit coupling rest on a further run, with no atom moved and the spins started along c. All the others leave it out. With Pa to Cm we haven't tested the coupling's effect on the formation energy against measurement, and it can differ much between functionals and between programs. The states vary steeply with energy near the Fermi level, so their average can be far from the density at that level itself.", "The states at the Fermi level are averaged over about 0.1 eV. Its bands overlap so little that this average may be what gives it most of them, so they and the Sommerfeld coefficient are only rough.", "Through its 8 O, La shares faces with 2 Mn, edges with 4 Mn and 4 Am, and corners with 2 Mn and 6 Am. Through its 6 O, Mn1 shares faces with 1 La and 1 Am, edges with 4 Am, and corners with 1 La, 6 Mn (Mn–O–Mn 148 to 151°) and 1 Am. Through its 6 O, Mn2 shares faces with 2 Am, edges with 2 La and 2 Am, and corners with 6 Mn (Mn–O–Mn 148 to 155°) and 2 Am. Through its 8 O, Am1 shares faces with 2 Mn, edges with 2 La, 4 Mn and 2 Am, and corners with 2 La, 2 Mn and 4 Am. Through its 8 O, Am2 shares faces with 2 Mn, edges with 2 La, 4 Mn and 2 Am, and corners with 2 Mn and 6 Am. Through its 8 O, Am3 shares faces with 2 Mn, edges with 4 Mn and 4 Am, and corners with 4 La, 2 Mn and 2 Am.", "The formation energy is relative to double hcp La, Mn's fitted energy, distorted double hcp Am (antiferromagnetic in r²SCAN, unlike the real metal) and O₂'s fitted energy.", "The relaxed crystal is itself among the listed phases, one built by analogy with a form of LaNd₃Mn₄O₁₂.", "Occupations of the d shells' natural orbitals, out of 1 for each spin, with U = 1.7 eV on Mn: Mn1, majority 1.00, 0.99 × 2, 0.96, 0.50 and minority 0.24, 0.14, 0.10, 0.08, 0.06; Mn2, majority 1.00, 0.99 × 2, 0.96, 0.50 and minority 0.24, 0.14, 0.10, 0.08, 0.06.", "The electrons with a U may settle in several states, and this is the lowest that a search found in this cell.", "It has no gap, as the valence and conduction bands overlap, by at least 0.05 eV. r²SCAN puts the filled 5f levels of americium too high and the empty ones too low, which can close a gap, and then makes its magnetic order unreliable.", "With spin–orbit coupling it has no gap, as the valence and conduction bands, of both spins together, overlap by at least 0.04 eV. Without it there is none, as they touch.", "The crystal comes out as a metal with its U, which suits insulators: a U favours moments, and an order of charges or orbitals that would open a gap can be missed.", "r²SCAN+U can leave a compound of trivalent Mn without a gap, and in another magnetic order, where the real one is an insulating antiferromagnet."]}, "run_times": {"relaxation_and_ground_state": ["r²SCAN+U single point, 4 runs (20 atoms, spin-polarised): from 54 s (24 k-points, light settings) to 3.9 min (36 k-points) on 4 vCPUs (Intel Xeon), summing to 9.2 min.", "r²SCAN+U single point, 61 runs (spin-polarised): from 24 s (20 atoms, 72 k-points, light settings) to 4.7 min (20 atoms, 392 k-points) on 16 vCPUs, summing to 77 min.", "r²SCAN+U search for the lowest filling of the orbitals, 2 runs (20 atoms, 12 k-points, spin-polarised, light settings): 52 s to 4.8 min each on 4 vCPUs (Intel Xeon).", "r²SCAN+U relaxation, 7 runs (spin-polarised): from 2.9 min (20 atoms, 72 k-points, 2 steps) to 63 min (20 atoms, 168 k-points, 16 steps) on 16 vCPUs (Intel Xeon), summing to 3.4 h.", "r²SCAN+U single point with band energies, 3 runs (20 atoms, 392 k-points, spin-polarised): from 5.0 min (bands at 15 k-points) to 8.4 min (bands at 280 k-points) on 16 vCPUs (Intel Xeon), summing to 20 min.", "r²SCAN+U single point with density of states (20 atoms, 72 k-points, 576-point k-mesh for the density of states, spin-polarised): 3.2 min on 16 vCPUs (Intel Xeon).", "r²SCAN+U+SOC single point with density of states (20 atoms, 72 k-points, 576-point k-mesh for the density of states): 17 min on 32 vCPUs (Intel Xeon).", "r²SCAN+U+SOC single point with band energies (20 atoms, 72 k-points, bands at 20 k-points): 6.3 min on 16 vCPUs (Intel Xeon).", "Together these used 93 vCPU-hours."]}}